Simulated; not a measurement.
{"formula": "K4CuAuSb2", "space_group": "C2/m", "property": "Bader charges", "method": {"name": "r²SCAN+rVV10, with Bader's analysis of the density", "program": "our DFT code", "known_error": "In our tests on over 100 crystals, our DFT code's and VASP's mean charges of an element differed by 0.01 e in the median, and by about 0.3 e at most, in perchlorates, where our DFT code's match a calculation with all the electrons."}, "notes": ["A Bader charge is not an oxidation state: in a salt it's usually smaller, and in an alloy it also counts how the atoms share the space.", "Our own script averages the atoms' charges, and gives any maximum of the density on a bond between two like atoms of a non-metal or metalloid to those atoms.", "The values leave out spin–orbit coupling.", "The remaining notes are on the crystal's structure and ground state.", "The gap in r²SCAN+rVV10 is typically 20 to 30% too narrow, by our tests."], "structure": {"cell": {"a": 7.911, "b": 10.411, "c": 6.234, "beta": 91.29}, "sites": [["K", "8j", 0.1585, 0.3302, 0.2548], ["Cu", "2a", 0, 0, 0], ["Au", "2c", 0, 0, 0.5], ["Sb", "4i", 0.2595, 0, 0.2363]], "relaxed_in": "r²SCAN+rVV10", "starting_structure": "a calculated one from the Open Quantum Materials Database"}, "values": {"mean_charges_e": {"K": 0.75, "Cu": -0.19, "Au": -0.76, "Sb": -1.02}, "mean_basin_volumes_Å3": {"K": 23.7, "Cu": 26.7, "Au": 37.5, "Sb": 48.7}}, "ground_state": {"method": "r²SCAN+rVV10", "program": "our DFT code", "energy_above_hull_meV_per_atom": 18, "magnetic_order": "none"}, "run_times": {"this_property": ["Our DFT code, r²SCAN+rVV10 single point with Bader charges (8 atoms, 144 k-points): 36 s on 4 vCPUs (Intel Xeon)."]}}